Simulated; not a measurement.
{"formula": "Nd2Ta2O7Cl2", "space_group": "C2/m", "property": "dielectric response", "method": {"name": "r²SCAN perturbation theory, at 0 K", "program": "our DFT code", "known_error": "In our tests against measurements, in r²SCAN, electronic permittivities under 5, in transition metals' compounds, were typically 10% off (4 crystals), and static ones from 20 to 40 were 16% off (20, mostly measured at room temperature); in oxides with 4f in the core, three electronic ones were within 7% and four static ones under 30 were 1 to 22% off."}, "notes": ["The indices and the reflectance, at normal incidence, hold well below the gap and above the vibrations, and the polarisability is by Clausius and Mossotti's relation. A single permittivity is a mean over directions, and the single index and the reflectance follow from the mean electronic permittivity. The principal indices are listed lowest first, and the birefringence is their spread.", "Tensors have x along a and y in the plane of a and b, and a Born tensor is that of the atom at its site's listed position, with a row for each direction of the field. An element's sites are numbered in the structure's order.", "The listed frequencies are harmonic, at Γ and transverse, with each degenerate set given once. Stability away from Γ wasn't calculated.", "The values leave out spin–orbit coupling.", "The remaining notes are on the crystal's structure and ground state.", "Nd is calculated as trivalent, with its 4f electrons held in the core, so their moment and levels are left out. Its PAW file is pslibrary's, regenerated with an added f projector that was set by agreement with VASP.", "The gap in r²SCAN is usually too narrow, but the 4f levels that are left out, above all Pr's and Tb's, can really lie inside a wide gap, and make the real one narrower still.", "The ground state's values with spin–orbit coupling are our DFT code's without it, plus the changes that VASP finds in r²SCAN, since our DFT code can't add it with our PAW files that hold 4f electrons in the core."], "structure": {"cell": {"a": 15.408, "b": 3.923, "c": 6.912, "beta": 113.61}, "sites": [["Nd", "4i", 0.3085, 0, 0.3358], ["Ta", "4i", 0.0344, 0, 0.2977], ["O", "2a", 0, 0, 0], ["O", "4i", 0.0809, 0, 0.6528], ["O", "4i", 0.1741, 0, 0.4298], ["O", "4i", 0.4553, 0, 0.6638], ["Cl", "4i", 0.3219, 0, 0.9333]], "relaxed_in": "r²SCAN", "starting_structure": "a calculated one from the Materials Project"}, "values": {"static_permittivity": 23.7, "electronic_permittivity": 4.52, "ionic_permittivity": 19.2, "refractive_index": 2.13, "principal_refractive_indices": [2.089, 2.127, 2.165], "birefringence": 0.076, "reflectance_below_the_gap": 0.13, "electronic_polarisability_Å3_per_formula_unit": 24.7, "static_permittivity_tensor": [[15.8, 0, -3.2], [0, 39.2, 0], [-3.2, 0, 16.2]], "electronic_permittivity_tensor": [[4.4, 0, -0.07], [0, 4.69, 0], [-0.07, 0, 4.49]], "born_charges_e": [{"site": "Nd", "mean": 4.03, "tensor": [[4.12, 0, 0.09], [0, 4.01, 0], [0.1, 0, 3.96]]}, {"site": "Ta", "mean": 7.01, "tensor": [[6.35, 0, -0.6], [0, 8.01, 0], [-0.47, 0, 6.68]]}, {"site": "O1", "mean": -2.99, "tensor": [[-1.19, 0, 1.01], [0, -1.22, 0], [0.91, 0, -6.57]]}, {"site": "O2", "mean": -2.61, "tensor": [[-3.72, 0, 0.68], [0, -2.0, 0], [0.63, 0, -2.12]]}, {"site": "O3", "mean": -2.67, "tensor": [[-3.81, 0, -0.41], [0, -2.24, 0], [-0.41, 0, -1.95]]}, {"site": "O4", "mean": -3.04, "tensor": [[-1.46, 0, -0.17], [0, -5.97, 0], [-0.26, 0, -1.69]]}, {"site": "Cl", "mean": -1.23, "tensor": [[-0.89, 0, -0.09], [0, -1.2, 0], [-0.04, 0, -1.59]]}], "infrared_active_frequencies_cm-1": [98, 100, 165, 169, 185, 211, 219, 225, 254, 292, 331, 346, 381, 412, 499, 575, 636, 856], "permittivity_that_each_adds": [3.23, 0.23, 0.02, 1.34, 1.79, 1.88, 5.74, 0.84, 0.23, 0.65, 0.18, 0.04, 0.48, 0.75, 0.9, 0.51, 0.3, 0.11], "other_optical_frequencies_cm-1": [64, 117, 118, 129, 184, 197, 208, 226, 236, 296, 305, 323, 357, 375, 464, 554, 631, 693], "highest_polar_longitudinal_frequency_cm-1": 907}, "ground_state": {"method": "r²SCAN", "program": "our DFT code", "energy_above_hull_meV_per_atom": 0, "magnetic_order_without_4f_moments": "none"}, "notes_on_the_results": {"notes": ["Of the 19.2 that the ions add to the mean permittivity, 5.74 comes from the vibration at 219 cm⁻¹ (kinetic energy 84% O), 3.23 from that at 98 cm⁻¹ (53% Ta, 33% Nd and 12% Cl) and 1.88 from that at 211 cm⁻¹ (48% Cl, 33% Nd and 18% O). The polar vibrations' mean frequency, weighted by what each adds and taken over inverse squares, is 170 cm⁻¹.", "The lowest optical vibration's kinetic energy is 92% Ta, and the highest one's 99% O.", "The structure's symmetry forbids piezoelectricity."]}, "run_times": {"this_property": ["Our DFT code, r²SCAN DFPT Γ-point phonons, permittivity and Born charges with their ground state (13 atoms, 48 k-points, 96-point k-mesh for the field's response in a reduced basis, 720-point k-mesh for the sum of the electric susceptibility): 6.7 min on 16 vCPUs (AMD EPYC)."]}}